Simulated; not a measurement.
{"film": "amorphous Zn₂SiO₄", "guest": "Mo", "method": "Plane-wave PAW DFT in our DFT code, at Γ, in fixed periodic cells with one added atom of the guest. Many starts were proposed by a learned potential, and r²SCAN found every structure here, with a cutoff of 330 eV, coarse grids and a held total spin. Energies are single points at those structures, with a free spin and the program's search for lower electronic states, in r²SCAN, r²SCAN+rVV10 and PBEsol at 570 eV, and in HSE06 and DD-PBE0 at 510 eV. (The cutoffs are smooth, and the program's warnings quote their upper ends, 10% higher.) Another method may prefer another site, spin or path than r²SCAN's. DD-PBE0 is PBE0 with 1/ε∞ of exact exchange, here 0.32. A full shell with a wide gap was tested for a magnetic state only in r²SCAN. There is no spin–orbit coupling, and no thermal or zero-point term. A cell's highest filled and lowest empty Kohn–Sham levels are given where they lie at the guest, shifted for its images, which can put them outside the gap.", "cells": "The film is modelled by 5 periodic cells, with no surface, which were chosen from 8 for a low energy and a wide gap. They were quenched from the melt, with springs to keep hot anions from pairing: 5 by the learned potential NEP89, under 1 GPa, at a median of about 8 K/ps. The learned potential PET-MAD-S 1.6 then annealed each briefly and kept whichever of 320 or more local disturbances lowered it, and r²SCAN+rVV10 relaxed it to zero stress. This record uses 2 of them.", "check_against_measurements": "We found no measured energy of solution or charge level to check these against. Ten ions' bonds in silica, two silicate glasses and As₂Se₃ were a mean of 3.7% from those in X-ray absorption, and mostly too long, which missed our mark of 3%. The measured ions have compensating charges nearby, which these lack, and six are in a glass of another composition.", "known_errors": "Cells scatter by a median 0.14 eV, and in 10 trials another seed's first search moved the stablest energy by a mean of 0.15 eV (each about 6% of a typical one), and at worst by 0.65 eV. In cells four times as large, 9 energies at charge +1 moved by a mean of 0.02 eV (about 1%), 16 at +2 by 0.10 eV (2%), and 10 at higher charges by 0.25 eV (5%), and at worst by 0.53 eV. About a tenth of charged sites have a potential that is centred away from the guest, and can be further off. VASP's r²SCAN, at the same structures, differed from 21 energies of solution by a mean of 0.04 eV (1.5%). A search twice as hard found a site over 0.1 eV lower for 16 of 81 charges, and ended that much higher for 3. Real films have rarer and deeper sites, and other defects, than a few small cells do, and their density may differ.", "film_alone": {"atoms_in_a_cell": {"O": 64, "Si": 16, "Zn": 32}, "density_g_per_cm3": 4.56, "r²SCAN_permittivity_at_Γ_as_a_median_of_three_cells": {"static": 9.92, "optical": 3.15}, "gap_at_Γ_eV": {"r²SCAN": 2.85, "r²SCAN+rVV10": 2.79, "PBEsol": 2.27, "HSE06": 4.15, "DD-PBE0": 5.62}}, "definitions": "An energy of solution is that of moving one atom from its own crystal (bcc Mo, relaxed in each semilocal method on a dense mesh), or from the vacuum, to the lowest site found in a cell. Any electrons go to or from the middle of that method's gap. A real contact sets another Fermi level, and each eV higher adds the charge × 1 eV, so a negative energy needn't mean that the metal dissolves. A charge is the whole cell's, and needn't be the guest's oxidation state. Its images are corrected by Kumagai and Oba's scheme. Charges from 0 to +4 were tried. A learned potential relaxed over 100 starts in a cell, in its voids and its bonds, and at each charge r²SCAN relaxed the lowest few and some others. In cell 1 r²SCAN also started from low sites found there for Ni, Rh and In. In cell 2 r²SCAN also started from low sites found there for Pt, Ir, Au and Mo. The guest replaces no atom, so a slow reaction with the film could end lower. A charge has values only if r²SCAN leaves no loose electron, hole or spin in the film in at least half of the cells, though the film's own bonds may take up or give a pair of electrons. A level under 0 or over the gap lies in a band. Two of the film's atoms count as bonded up to 0.33 Å over their covalent radii's sum, unless both are Si, Ge, B or P and they share two or more N, O or C neighbours. A bond is listed as broken or made only if their distance also changes by over 0.5 Å, and a metal's contacts with metals, Si or Ge aren't listed.", "references'_moments_μB": {"the_free_atom": 6.0}, "methods_agree_on": {"the_sign_from_its_crystal": true, "the_sign_from_the_free_atom": true}, "doubts": ["The cells are too small for a higher charge, which may be stabler.", "Some of these results are doubtful; see the notes after them."], "notes_on_the_results": {"doubts": ["At charge 0 in cell 1, in r²SCAN, r²SCAN+rVV10, PBEsol, HSE06 and DD-PBE0, an electron lies in the film, away from the guest.", "At charge 0 in cell 1, the state in PBEsol has a moment of about 2 μB, but the structure was found with 4.", "At charge 0 in cell 1, the program questions the state or energy in HSE06 and DD-PBE0 (gap_may_close).", "At charge 0 in cell 2, the charge may only just stay at the guest, as it didn't in the search's first look, which can have been at another site.", "At charge +1 in cell 2, in r²SCAN, r²SCAN+rVV10, PBEsol, HSE06 and DD-PBE0, an electron lies in the film, away from the guest.", "At charge +1 in cell 2, the program questions the state or energy in HSE06 and DD-PBE0 (gap_may_close).", "At charge +1, the cells' sites rank quite differently in DD-PBE0 than in r²SCAN, so the mean there is probably too high, and its levels unsure."]}, "run_times": ["the guest's starting places, by geometry alone, 2 runs: 9 to 11 s each on 4 vCPUs (AMD EPYC).", "relaxations with a learned potential, and not DFT, 20 runs (113 atoms): 6 to 24 s each on one shared H100.", "relaxations at each charge, in r²SCAN at the searches' cutoff, in our DFT code, 2 runs (113 atoms): 4,964 to 7,643 s each on 16 vCPUs (Intel Xeon).", "relaxations at each charge, in r²SCAN at the searches' cutoff, in our DFT code, 11 runs (113 atoms): 479 to 2,655 s each on 4 vCPUs (AMD EPYC, AMD EPYC 9755).", "single points in r²SCAN, then r²SCAN+rVV10, then PBEsol, with the search for lower states, in our DFT code, 10 runs (112 to 113 atoms): 65 to 1,138 s each on 8 vCPUs (AMD EPYC, AMD EPYC 9755, Intel Xeon).", "single points in HSE06, then DD-PBE0, with the search for lower states, in our DFT code, 2 runs (112 atoms): 13 to 15 s each on one H200.", "relaxations of the film with the guest taken out, in r²SCAN at the searches' cutoff, in our DFT code, 6 runs (112 atoms): 154 to 1,316 s each on 4 vCPUs (AMD EPYC, AMD EPYC 9755).", "single points in r²SCAN, with the search for lower states, in our DFT code, 6 runs (112 atoms): 114 to 256 s each on 8 vCPUs (AMD EPYC 9755).", "single points in HSE06, then DD-PBE0, with the search for lower states, in our DFT code, 8 runs (113 atoms): 29 to 50 s each on one H100.", "the free atom in r²SCAN, in our DFT code (1 atoms): 24 s on 8 vCPUs (AMD EPYC).", "the free atom in r²SCAN+rVV10, in our DFT code (1 atoms): 32 s on 8 vCPUs (AMD EPYC).", "the free atom in PBEsol, in our DFT code (1 atoms): 15 s on 8 vCPUs (AMD EPYC).", "the free atom in HSE06, in our DFT code (1 atoms): 23 s on 8 vCPUs (AMD EPYC).", "the free atom in DD-PBE0, in our DFT code (1 atoms): 37 s on 8 vCPUs (Intel Xeon).", "the guest's own crystal, relaxed in r²SCAN, in our DFT code (1 atoms): 11 s on 8 vCPUs (AMD EPYC).", "the guest's own crystal, relaxed in r²SCAN+rVV10, in our DFT code (1 atoms): 14 s on 8 vCPUs (AMD EPYC).", "the guest's own crystal, relaxed in PBEsol, in our DFT code (1 atoms): 8 s on 8 vCPUs (AMD EPYC)."]}